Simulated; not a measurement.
{"formula": "C11H14ClN3O3S", "space_group": "P-1", "property": "orbital make-up of the electronic states", "method": {"name": "r²SCAN+rVV10, with Löwdin's projections of the states", "program": "our DFT code", "known_error": "In our tests on 61 crystals, our DFT code and VASP agreed within 0.05 eV on a centre and 1 point on a share nine times in ten, but another choice of orbitals often changes a share by 10 to 60% of itself, and typically moves a centre by 0.1 eV, or by 0.3 for an early metal's d and 0.7 for a metal's p."}, "notes": ["Our DFT code projects the states on free atoms' orbitals, made orthogonal by Löwdin's method, and our own script averages over energy, so counts and shares are approximate.", "A shell's centre is the mean energy of the middle 80% of its filled states, over all its element's atoms, and its marks are the means around their 10% and 90% points. Its count includes its share of the bonds, so a formally empty shell has one too.", "Energies are from the valence-band top, and states are counted down to −12 eV. A shell may have gaps between its marks, so its centre is a mean and needn't be a level. Weight in a distant band can pull a mark far out, and the centre too.", "The shares of the highest filled and the lowest empty state are means over any states that are degenerate with them. Those within 0.3 eV can differ, since a flatter band nearby can outweigh that state.", "The rest of the states lies in shells that aren't named, such as most elements' outer s, or in no orbital, as between the atoms."], "caution": "Some of these results are doubtful; see the notes after them.", "structure": {"cell": {"a": 7.601, "b": 8.588, "c": 10.931, "alpha": 67.55, "beta": 77.97, "gamma": 74.47}, "sites": [["C", "2i", 0.0467, 0.1178, 0.2879], ["C", "2i", 0.0758, 0.1598, 0.0605], ["C", "2i", 0.1233, 0.2588, 0.2614], ["C", "2i", 0.1427, 0.2968, 0.3791], ["C", "2i", 0.1563, 0.2985, 0.0285], ["C", "2i", 0.1804, 0.3495, 0.1289], ["C", "2i", 0.2609, 0.6271, 0.4316], ["C", "2i", 0.3125, 0.6686, 0.5319], ["C", "2i", 0.3563, 0.8212, 0.5167], ["C", "2i", 0.3902, 0.6713, 0.7396], ["C", "2i", 0.3978, 0.8237, 0.6358], ["H", "2i", -0.0002, 0.0399, 0.3875], ["H", "2i", 0.0428, 0.0319, 0.7868], ["H", "2i", 0.0497, 0.1173, 0.9863], ["H", "2i", 0.1528, 0.2313, 0.6483], ["H", "2i", 0.1953, 0.5407, 0.2616], ["H", "2i", 0.1991, 0.3653, 0.925], ["H", "2i", 0.2441, 0.4591, 0.1026], ["H", "2i", 0.27, 0.1462, 0.7682], ["H", "2i", 0.2624, 0.7227, 0.3308], ["H", "2i", 0.3563, 0.9261, 0.4222], ["H", "2i", 0.4141, 0.6385, 0.8415], ["H", "2i", 0.4295, 0.9331, 0.6462], ["H", "2i", 0.4551, 0.9491, 0.8985], ["H", "2i", 0.4655, 0.8857, 0.1426], ["O", "2i", 0.1265, 0.1893, 0.4921], ["O", "2i", 0.1423, 0.1856, 0.7457], ["O", "2i", 0.4845, 0.0485, 0.8218], ["N", "2i", 0.0243, 0.0735, 0.1885], ["N", "2i", 0.1797, 0.4517, 0.3554], ["N", "2i", 0.2179, 0.481, 0.4597], ["S", "2i", 0.3306, 0.5254, 0.6928], ["Cl", "2i", 0.3389, 0.7458, 0.064]], "relaxed_in": "r²SCAN+rVV10", "starting_structure": "a measured one from the Crystallography Open Database"}, "values": {"filled_shells": {"C 2p": {"electrons_per_atom": 2.6, "centre_eV": -5.57, "lower_mark_eV": -9.3, "upper_mark_eV": -1.8}, "H 1s": {"electrons_per_atom": 0.6, "centre_eV": -7.08, "lower_mark_eV": -10.1, "upper_mark_eV": -4.0}, "O 2p": {"electrons_per_atom": 4.9, "centre_eV": -4.35, "lower_mark_eV": -8.1, "upper_mark_eV": -1.8}, "N 2p": {"electrons_per_atom": 3.3, "centre_eV": -6.09, "lower_mark_eV": -10.8, "upper_mark_eV": -1.5}, "S 3p": {"electrons_per_atom": 3.7, "centre_eV": -3.62, "lower_mark_eV": -7.7, "upper_mark_eV": -1.2}, "Cl 3p": {"electrons_per_atom": 5.7, "centre_eV": -1.43, "lower_mark_eV": -2.1, "upper_mark_eV": -1.2}}, "shares_within_0.3_eV_of_the_valence_band_top_percent": {"C 2p": 54, "N 2p": 33, "O 2p": 8, "S 3p": 2, "the rest": 1}, "shares_within_0.3_eV_of_the_conduction_band_bottom_percent": {"C 2p": 75, "N 2p": 14, "O 2p": 6, "S 3p": 1, "Cl 3p": 1, "the rest": 3}, "shares_of_the_highest_filled_state_percent": {"C 2p": 53, "N 2p": 36, "O 2p": 8, "S 3p": 2, "the rest": 1}, "shares_of_the_lowest_empty_state_percent": {"C 2p": 75, "N 2p": 15, "O 2p": 6, "the rest": 3}}, "ground_state": {"method": "r²SCAN+rVV10", "program": "our DFT code", "energy_above_hull_meV_per_atom": 223, "magnetic_order": "none"}, "notes_on_the_results": {"notes": ["What a shell has below the lowest energy that is counted, as in the 2s bands of N, O and F, is left out, so its count can be short. That limit may run through a band here, so the marks and centres of H 1s and N 2p may depend on it.", "The remaining notes are on the crystal's structure and ground state.", "Its volume ends 7% smaller than in the measured structure from which it began. The calculation leaves out thermal and zero-point expansion.", "In our tests on crystals of molecules, so narrow a gap in r²SCAN+rVV10 was typically 25 to 40% narrower than HSE06's, which may itself be too narrow."]}, "run_times": {"this_property": ["Our DFT code, r²SCAN+rVV10 single point with density of states (66 atoms, 48 k-points, 336-point k-mesh for the density of states): 2.7 min on 16 vCPUs (AMD EPYC)."]}}